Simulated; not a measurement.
{"material": "amorphous Ti₅₉Hf₄₁ oxide", "family": "amorphous high-κ oxides", "design": {"base": "Hf", "second": "Ti", "second_percent": 59, "third": null, "third_percent": 0, "fourth": null, "fourth_percent": 0, "nitrogen": 0}, "nominal_atomic_percent": {"Hf": 13.67, "O": 66.67, "Ti": 19.67}, "method": "One cell of this glass, which learned potentials quenched from the melt and DFT then relaxed. One cell's values scatter about the glass's. Springs kept the hot anions from pairing. So fast a quench leaves more disorder than a real glass has, and the composition may really crystallise or unmix. VASP then calculated the cells in r²SCAN+rVV10 at one k-point, without spin. A cell counts as relaxed if no force is over 0.15 eV/Å. A learned potential proposes how the ions follow a strain or a field, and directions in which it slides are pinned. That can leave one cell's modulus a fifth too high. The moduli are Voigt's averages, an upper bound. Neighbours are counted within 1.32 times the cation's usual distance to its three nearest anions, and their means are over the cations. The mean bond length averages each kind of bond's median. The formation energy is from the elements' crystals and molecules, whose runs had their own cutoff and k-meshes, with no correction. The electrons' responses are plain r²SCAN's. The spectrum is of independent electrons on a finer mesh, with the empty bands raised by HSE06's shift. Tauc's line is fitted where α is 30,000 to 200,000 per cm, and no gap is given where it ends well below the cells' lowest transitions. The index is at 633 nm, from ε∞ in a finite field, with that spectrum's dispersion.", "check_against_measurements": {"summary": "Against measurements on dense films and bulk glasses of oxides and oxynitrides, this method's mean error, and its root-mean-square error in a change, were: density 1% low and 5% (45 cases); Young's modulus 18% low and 21% (29 cases); index 1% high and 3% (34 cases); dielectric constant κ 3% low and 37% (76 cases); Tauc gap 13% low and 23% (31 cases, and 1 with no value). Over amorphous materials of all sorts, they were 1% high and 2% for 50 bond lengths, and 1% high and 13% for 53 coordination numbers. No formation energy or thermal conductivity was compared.", "properties": {"density": {"bar": "met", "least_change_taken_as_resolved": "12%"}, "Young's modulus": {"bar": "missed, with an error in a change of 21% (23% among films), against a bar of 11% and 64% for predicting no change", "least_change_taken_as_resolved": "26%"}, "refractive index": {"bar": "missed, with an error in a change of 4.1% among films, against a bar of 3.5% and 19% for predicting no change", "least_change_taken_as_resolved": "7%"}, "dielectric constant κ": {"bar": "missed, with an error in a change of 37% (45% among films), against a bar of 15% and 90% for predicting no change", "least_change_taken_as_resolved": "57%"}, "Tauc gap": {"bar": "missed, with an error in a change of 23%, against a bar of 9% and 39% for predicting no change", "least_change_taken_as_resolved": "26%"}, "mean bond length": {"bar": "missed, with an error in a change of 2.7% among films, against a bar of 2% and 22% for predicting no change", "least_change_taken_as_resolved": "4%"}, "mean coordination number": {"bar": "missed, with an error in a change of 13% (15% among films), against a bar of 10% and 69% for predicting no change", "least_change_taken_as_resolved": "17%"}}}, "atoms_in_the_cell": {"Hf": 14, "O": 68, "Ti": 20}, "density_g_per_cm3": 6.445, "youngs_modulus_gpa": 124.91, "mean_coordination": 6.029, "mean_bond_length_angstrom": 2.021, "formation_energy_ev_per_atom": -3.478, "bulk_modulus_gpa": 124.887, "shear_modulus_gpa": 46.842, "failures": [], "structure_from_the_learned_potential": {"cubic_cell_side_angstrom": 10.587, "positions_angstrom": {"Hf": [[8.869, 7.721, 10.3], [3.701, 5.476, 0.435], [8.647, 7.307, 7.1], [2.525, 8.741, 0.209], [4.826, 2.59, 8.927], [10.57, 10.128, 5.644], [8.789, 2.421, 5.15], [0.985, 6.942, 5.561], [9.377, 5.365, 3.811], [7.202, 8.523, 4.249], [2.716, 0.669, 3.88], [10.45, 10.366, 9.517], [6.149, 4.221, 5.582], [2.702, 10.461, 7.258]], "O": [[7.653, 9.553, 0.2], [8.834, 8.917, 8.631], [6.786, 3.594, 9.541], [8.772, 0.983, 9.046], [1.746, 0.09, 10.369], [2.106, 6.779, 0.771], [8.045, 4.276, 4.8], [1.297, 8.775, 2.005], [10.112, 3.121, 3.698], [2.593, 3.476, 7.093], [1.98, 6.183, 7.15], [2.801, 6.959, 4.5], [8.317, 6.326, 8.885], [1.561, 1.074, 5.776], [7.3, 8.23, 6.162], [9.463, 8.026, 1.687], [4.226, 7.358, 10.245], [4.35, 9.755, 0.787], [4.686, 6.581, 7.623], [4.039, 4.545, 9.126], [3.508, 1.232, 8.407], [5.379, 2.884, 6.993], [8.43, 1.322, 3.332], [10.469, 2.983, 6.486], [6.436, 1.96, 1.627], [8.146, 3.027, 7.243], [7.067, 5.421, 6.932], [2.749, 1.002, 1.797], [0.498, 2.036, 9.525], [0.196, 6.981, 3.61], [5.29, 7.5, 4.472], [10.292, 8.287, 6.462], [3.057, 4.878, 2.467], [4.235, 4.998, 5.587], [4.768, 6.689, 2.087], [1.782, 4.259, 10.512], [1.935, 9.016, 5.689], [9.146, 0.752, 6.159], [5.625, 4.63, 0.955], [6.615, 2.235, 4.902], [9.602, 4.044, 9.029], [5.984, 8.927, 9.224], [0.896, 2.66, 1.615], [9.67, 6.027, 5.783], [10.116, 6.05, 0.139], [6.462, 0.376, 7.505], [3.612, 9.49, 3.619], [0.3, 8.517, 10.175], [6.382, 10.368, 4.847], [3.794, 2.46, 0.197], [7.931, 4.663, 2.021], [0.663, 0.153, 3.68], [6.558, 9.625, 2.455], [7.804, 6.721, 3.464], [9.038, 2.903, 0.785], [9.177, 9.295, 4.113], [0.183, 5.038, 2.143], [7.02, 7.148, 0.741], [3.931, 0.777, 5.658], [5.856, 1.042, 9.978], [2.466, 2.709, 4.036], [0.659, 10.469, 7.728], [2.824, 8.941, 8.774], [5.759, 4.899, 3.661], [1.182, 4.758, 4.73], [4.76, 1.147, 3.081], [9.951, 0.268, 1.246], [4.32, 9.141, 6.783]], "Ti": [[7.081, 3.445, 0.857], [1.965, 1.902, 0.219], [1.585, 3.024, 5.777], [1.576, 4.008, 3.078], [4.566, 1.019, 1.21], [4.511, 8.128, 8.403], [6.583, 0.74, 3.255], [6.55, 5.912, 2.186], [9.744, 1.938, 2.116], [7.829, 4.527, 8.343], [10.273, 9.547, 2.537], [6.048, 8.732, 0.598], [0.474, 6.971, 1.696], [7.137, 10.558, 9.133], [0.029, 4.267, 0.188], [4.207, 5.968, 3.773], [5.66, 1.079, 6.082], [3.446, 5.211, 7.329], [9.754, 2.41, 8.146], [3.78, 8.501, 5.03]]}}, "structure_relaxed_by_dft": {"cubic_cell_side_angstrom": 10.539, "positions_angstrom": {"Hf": [[8.828, 7.619, 10.255], [3.675, 5.343, 0.342], [8.579, 7.196, 7.064], [2.527, 8.633, 0.19], [4.9, 2.446, 8.887], [10.511, 10.048, 5.653], [8.793, 2.429, 5.084], [0.983, 6.874, 5.554], [9.286, 5.424, 3.712], [7.135, 8.523, 4.289], [2.691, 0.655, 3.849], [10.34, 10.267, 9.514], [6.139, 4.251, 5.521], [2.666, 10.467, 7.267]], "O": [[7.675, 9.603, 0.244], [8.76, 8.87, 8.633], [6.776, 3.47, 9.514], [8.685, 0.943, 8.957], [1.69, 0.022, 10.347], [2.119, 6.694, 0.8], [8.031, 4.242, 4.69], [1.311, 8.724, 1.984], [10.183, 3.023, 3.65], [2.565, 3.438, 7.021], [1.978, 6.103, 7.135], [2.788, 6.942, 4.489], [8.239, 6.247, 8.866], [1.518, 1.057, 5.749], [7.269, 8.248, 6.205], [9.409, 7.952, 1.677], [4.1, 7.2, 10.057], [4.318, 9.633, 0.82], [4.657, 6.586, 7.445], [4.118, 4.451, 9.01], [3.224, 1.34, 8.627], [5.292, 2.996, 6.939], [8.431, 1.303, 3.315], [10.405, 3.02, 6.415], [6.422, 2.048, 1.739], [8.063, 2.999, 7.146], [7.094, 5.424, 6.859], [2.757, 0.976, 1.749], [0.468, 2.007, 9.426], [0.213, 6.978, 3.586], [5.283, 7.462, 4.485], [10.24, 8.209, 6.479], [3.072, 4.817, 2.421], [4.193, 4.96, 5.486], [4.726, 6.716, 2.06], [1.816, 4.278, 10.328], [1.929, 8.988, 5.739], [9.132, 0.802, 6.215], [5.626, 4.671, 0.898], [6.579, 2.262, 4.856], [9.53, 3.964, 8.938], [5.977, 8.873, 9.209], [0.944, 2.658, 1.457], [9.614, 5.983, 5.714], [10.094, 5.978, 0.094], [6.079, 0.743, 7.761], [3.66, 9.465, 3.706], [0.306, 8.405, 10.119], [6.37, 10.379, 4.92], [3.885, 2.518, 0.253], [7.934, 4.736, 1.959], [0.654, 0.127, 3.665], [6.527, 9.636, 2.506], [7.736, 6.75, 3.449], [9.012, 2.866, 0.791], [9.123, 9.242, 4.142], [0.179, 4.999, 2.111], [6.974, 7.195, 0.737], [3.875, 0.895, 5.707], [5.82, 0.929, 10.153], [2.461, 2.673, 3.985], [0.628, 10.426, 7.729], [2.844, 8.953, 8.727], [5.736, 4.907, 3.6], [1.218, 4.74, 4.666], [4.728, 1.168, 3.126], [9.927, 0.209, 1.232], [4.331, 9.203, 6.778]], "Ti": [[7.092, 3.467, 0.88], [2.065, 1.803, 10.53], [1.561, 3.022, 5.699], [1.565, 3.952, 3.007], [4.561, 1.026, 1.266], [4.508, 8.068, 8.361], [6.578, 0.841, 3.311], [6.463, 5.939, 2.15], [9.798, 1.893, 2.075], [7.788, 4.444, 8.3], [10.232, 9.444, 2.549], [6.086, 8.812, 0.709], [0.497, 6.914, 1.648], [7.081, 10.468, 9.135], [0.068, 4.184, 0.112], [4.133, 5.925, 3.715], [5.598, 1.15, 6.073], [3.464, 5.126, 7.271], [9.696, 2.298, 8.016], [3.794, 8.441, 5.094]]}}, "run_times": ["melt and quench on the learned potential PET-MAD-S 1.6 (with VASP's single points, to correct its pressure), 6 runs (99 to 102 atoms): 6,593 to 8,088 s each on 4 vCPUs (AMD EPYC).", "r²SCAN+rVV10 relaxation in VASP, 6 runs (99 to 102 atoms): 494 to 1,477 s each on 16 vCPUs (AMD EPYC, Intel Xeon).", "r²SCAN response to a field in VASP, 4 runs (102 atoms): 988 to 2,543 s each on 16 vCPUs (AMD EPYC, Intel Xeon).", "r²SCAN+rVV10 force constants in VASP, 4 runs (102 atoms): 805 to 2,601 s each on 16 vCPUs (AMD EPYC, Intel Xeon).", "r²SCAN+rVV10 elastic constants in VASP, 6 runs (99 to 102 atoms): 1,392 to 2,574 s each on 16 vCPUs (AMD EPYC).", "HSE06 levels in VASP, 4 runs (102 atoms): 330 to 488 s each on 16 vCPUs (AMD EPYC).", "r²SCAN optical spectrum in VASP, 4 runs (102 atoms): 665 to 851 s each on 16 vCPUs (AMD EPYC, Intel Xeon)."]}